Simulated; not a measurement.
{"formula": "Ag2ZnSnTe4", "space_group": "I-4", "property": "point defect", "of": {"defect": "Sm on Ag's site", "site": ["Ag", "2c", 0, 0.5, 0.25]}, "method": {"name": "r²SCAN+rVV10 supercell at one k-point, searched from several starting structures in PBEsol, corrected for its size, and set against HSE06's band edges, with the 4f electrons of Sm held in the core, as many as Sm³⁺ has", "program": "VASP 6.6.1, with our DFT code for the band edges and the permittivity, and pydefect 0.10.1 for the correction", "known_error": "This sort of defect wasn't checked systematically, but donors' levels deeper than 0.1 eV were 0.4 eV from measured ones on average, and anion vacancies' 0.6 eV; any level at which the 4f shell of Sm gains or loses an electron is missing, and so is any charge that needs one; formation energies were 0.5 eV off for Schottky and Frenkel pairs, nearly all in halides, and a like calculation of neutral oxygen vacancies was 0.8 eV off."}, "notes": ["Charges from +2 to 0 were calculated, in a supercell of 48 atoms whose images lie 11.8 Å apart. There, at one mean-value k-point, away from Γ, VASP relaxed 13 defect structures with PBEsol, and then, with r²SCAN+rVV10, the best at each charge that the defect held. A relaxation stops, often at its first step in the second functional, once it is predicted to gain under 4 meV more in the first or 8 meV in the second, and that gain is counted. One that runs out of steps may have up to 50 meV left. The size correction (after Kumagai and Oba) uses a static permittivity of 11.2 to 11.9 by axis, from our DFT code's perturbation theory with r²SCAN. That functional gives this crystal a direct gap of only 0.45 eV, so the permittivity is a rough one, from a coarse k-mesh that avoids the points of high symmetry. Of two sites it is on the one that is lowest at a charge of +2, by 0.07 eV in PBEsol. Its other charges were started only there, and on another site its levels may differ.", "Only the nearest neighbours are listed, so longer bonds may be left out.", "The remaining notes are on the crystal's structure and ground state.", "The ground state's two gaps alone don't show whether spin–orbit coupling has inverted the bands.", "r²SCAN+rVV10 puts Cu's and Ag's filled d levels too high, so such a compound's gap is typically 0.6 to 1.1 eV too narrow, and can close.", "With spin–orbit coupling a gap in r²SCAN+rVV10 is usually too narrow, unless the bands are inverted, so it needn't be nearer the real one than the gap without."], "caution": "Some of these results are doubtful; see the notes after them.", "values": {"host_band_gap_eV": 0.88, "stable_charges": [2, 0], "further_charges_may_be_stable": true, "transition_levels": [{"charges": "+2/0", "above_valence_band_eV": 0.56, "below_conduction_band_eV": 0.32}], "formation_energy_with_fermi_level_at_valence_band_top_eV": {"+2": 1.78, "+1": 2.55, "0": 2.91}, "formation_energy_with_fermi_level_in_mid_gap_eV": 2.66, "growth_for_these_energies": {"favours_the_defect": "most", "chemical_potentials_from_elements_at_0_K_eV": {"Sm": -4.58, "Ag": -0.12}, "in_equilibrium_with": ["the phases into which the crystal would decompose, in its place", "elemental Te", "solid Ag₂Te from the Materials Project", "solid SmTe₃ from the Materials Project"]}, "capture_of_a_carrier": {"charge_before": 1, "captures": "electron", "zero_phonon_line_eV": 0.52, "relaxation_energy_eV": 0.4, "mean_phonon_energy_meV": 8, "huang_rhys_factor": 53.3, "classical_barrier_to_nonradiative_capture_eV": 0.01, "emission_peak_if_radiative_eV": null, "emission_width_at_300_K_eV": null}}, "structure": {"cell": {"a": 6.388, "c": 12.38}, "sites": [["Ag", "2a", 0, 0, 0], ["Ag", "2c", 0, 0.5, 0.25], ["Zn", "2b", 0, 0, 0.5], ["Sn", "2d", 0, 0.5, 0.75], ["Te", "8g", 0.241, 0.2419, 0.3806]], "relaxed_in": "r²SCAN+rVV10", "starting_structure": "a calculated one, made by putting other elements into a structure from the Materials Project or the Crystallography Open Database and relaxing it with the learned potential PET-OMat"}, "ground_state": {"method": "r²SCAN+rVV10", "program": "our DFT code", "energy_above_hull_meV_per_atom": 18, "magnetic_order": "none"}, "notes_on_the_results": {"notes": ["Aligned by the mean electrostatic potential, HSE06's valence-band top lies 0.27 eV below r²SCAN+rVV10's, and its conduction-band bottom 0.19 eV above r²SCAN+rVV10's, whose gap is 0.42 eV with the supercell's settings. These values leave out spin–orbit coupling, which narrows the ground state's gap by 0.18 eV. Unless it is said below, a deep level stays put while those edges move, so its depth changes by that edge's shift.", "The level (+2/0) takes more than one electron at once (negative U), and there the charge +1 lies 0.20 eV higher.", "At a charge of +2, it has 4 Te at 2.97 to 3.00 Å, where Ag had 4 Te at 2.78 Å. At a charge of 0, it has 4 Te at 2.92 to 2.99 Å and 1 Ag at 3.46 Å, where Ag had 4 Te at 2.78 Å, and lies 0.9 Å off the site, and 2 Te atoms have moved 0.6 to 0.7 Å off their sites.", "The competing phases have Sm only as trivalent, so a real phase with another valence could raise the defect's least cost. These energies put the crystal 18 meV per atom above its competing phases of other formulas, which is within the functional's error, so it is taken as level with them, which narrows the chemical potentials' range or fixes them.", "At a charge of +1 the defect can capture an electron from the conduction-band bottom, which frees 0.52 eV. The atoms then move, by 17.0 amu^½ Å in mass-weighted distance, and give 0.40 eV to phonons, so the emission peaks at 0.12 eV. Of that relaxation, 0.02 eV is the correction for the cell's size, mostly for the ions' polarisation beyond it. The motion and its forces are only those within the cell. By the forces that set off that motion, the phonons' mean energy is 8 meV, and so the Huang–Rhys factor is 53. That makes the band 0.13 eV wide at half its height in the cold, and 0.34 eV at 300 K. The two states' parabolas cross 0.01 eV up, which is the classical barrier to capture without light. Any error in HSE06's gap passes into these energies. This capture is at the level (+1/0), 0.36 eV above the valence-band top and 0.52 eV below the conduction-band bottom. That isn't among the levels above, since the state at a charge of +1 misses being stable by 0.20 eV where it comes nearest. In that state, with one unpaired electron and 43% of the atoms' spin on one Sm and two Sn, it has 4 Te at 2.97 Å, where Ag had 4 Te at 2.78 Å. Stiff modes rule the phonons' mean energy, so the Huang–Rhys factor is a lower bound. This isn't the light of a transition within Sm's own d or f shells, which wasn't calculated. By these energies so much of what the capture frees goes to phonons that it would hardly give light, so its peak and width are only for information. In our tests in GaN, this method's emission peaks were 0.15 to 0.9 eV too low.", "The 4f electrons of Sm are held in the core, so any band edge, level or trapping that they would bring is left out. No run was made at a negative charge, since the search stops where PBEsol shows no level of the defect's own for more electrons, so such a state isn't ruled out.", "These further numbers aren't settled. At a charge of +1 the search for a trapped electron found one that is bound by 0.21 eV, but only 20% of it lies on its leading atom. The distortion that traps the electron costs 0.36 eV, so that its light would peak at 0.30 eV."]}, "run_times": {"this_property": ["Our DFT code, r²SCAN single point, 2 runs (8 atoms): 10 s (36 k-points) and 22 s (144 k-points) on 4 vCPUs.", "Our DFT code, r²SCAN single point with band energies, 2 runs (8 atoms, 5×5×5 k-mesh): 15 s (bands at 3 k-points) and 41 s (bands at 80 k-points) on 4 vCPUs.", "Our DFT code, HSE06 single point with band energies (8 atoms, 75 k-points, bands at 1 k-point): 80 s on 16 vCPUs (AMD EPYC).", "Our DFT code, HSE06 single point (8 atoms, 75 k-points): 65 s on 16 vCPUs (AMD EPYC).", "Our DFT code, r²SCAN single point with band energies (8 atoms, 75 k-points, bands at 4 k-points): 7 s on 4 vCPUs (Intel Xeon 6975P-C).", "Our DFT code, r²SCAN DFPT permittivity and Born charges with their ground state (8 atoms, 32 k-points): 1.8 min on 16 vCPUs (AMD EPYC).", "Our DFT code, r²SCAN DFPT Γ-point phonons with their ground state (8 atoms, 32 k-points): 62 min on 4 vCPUs (Intel Xeon Platinum 8488C).", "pydefect, finite-size charge corrections, 14 runs: 2 to 4 s each on 4 vCPUs (AMD EPYC), summing to 35 s.", "Its runs, timed or not, include those on the perfect crystal, and any on an element, but not those behind its hull of competing phases."]}}